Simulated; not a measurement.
{"formula": "Mg3SeS2", "space_group": "Cc", "property": "Seebeck coefficient against doping and temperature", "of": {"carriers": "holes"}, "method": {"name": "Boltzmann equation at a constant relaxation time, on HSE06's bands with spin–orbit coupling, as our own script fitted them to its levels and r²SCAN's", "program": "The DFT code and BoltzTraP2 26.3.1", "known_error": "In our only tests with gaps over 1 eV in r²SCAN, on three oxides and TiCoSb, whose gaps reach 2.2 eV, it fell short of all 14 measured coefficients, typically by a third."}, "notes": ["BoltzTraP2 interpolated the bands from 186 k-points that symmetry leaves distinct, and misses further points near the edges by about 2 meV.", "Each mass is that of one parabolic band with as many holes and the same conductivity or Seebeck coefficient.", "The values without an axis are for grains of all orientations side by side. In so low a symmetry the axes are the conductivity's principal ones, which are found anew at each doping and temperature.", "While one sign of carrier conducts, the coefficient depends on how the relaxation time changes with energy, and not on its length. The second set of values has scattering in proportion to the density of states, which in doped crystals missed measurements by more, nearly always falling short, and sometimes had the wrong sign.", "Doping only moves the Fermi level in the static crystal's bands, which is crude at 10²¹ per cm³. Phonon drag and polarons are left out, and whether the crystal can be so doped or so heated isn't calculated.", "The remaining notes are on the crystal's structure and ground state.", "The gap in r²SCAN is typically 20 to 30% too narrow, by our tests."], "caution": "Some of these results are doubtful; see the notes after them.", "structure": {"cell": {"a": 7.048, "b": 12.214, "c": 7.043, "beta": 109.4}, "sites": [["Mg", "4a", 0, 0.0828, 0], ["Mg", "4a", 0.0153, 0.2435, 0.5009], ["Mg", "4a", 0.0179, 0.4105, 0.013], ["Se", "4a", 0.3858, 0.0851, 0.1286], ["S", "4a", 0.3856, 0.2524, 0.6301], ["S", "4a", 0.3863, 0.4172, 0.1297]], "relaxed_in": "r²SCAN", "starting_structure": "a calculated one from the Alexandria database"}, "values": {"net_doping_per_cm3": [1e+18, 1e+19, 1e+20, 1e+21], "seebeck_coefficient_microvolt_per_K": {"300 K": [638, 441, 253, 96], "600 K": [736, 538, 341, 156], "900 K": [782, 584, 386, 193]}, "seebeck_coefficient_with_scattering_by_density_of_states_microvolt_per_K": {"300 K": [526, 330, 156, 50], "600 K": [659, 462, 269, 108], "900 K": [724, 526, 330, 148]}, "seebeck_coefficient_by_axis_microvolt_per_K": {"best conducting": {"300 K": [628, 431, 242, 87], "600 K": [721, 523, 327, 142], "900 K": [764, 566, 368, 174]}, "second": {"300 K": [665, 468, 277, 107], "600 K": [754, 556, 358, 166], "900 K": [798, 599, 401, 207]}, "third": {"300 K": [661, 465, 280, 121], "600 K": [774, 576, 379, 192], "900 K": [824, 626, 428, 235]}}, "conductivity_over_relaxation_time_1e18_per_ohm_m_s": {"300 K": [0.016, 0.16, 1.5, 12], "600 K": [0.011, 0.11, 1.1, 9.6], "900 K": [0.0091, 0.091, 0.9, 8.1]}, "conductivity_over_relaxation_time_by_axis_1e18_per_ohm_m_s": {"best conducting": {"300 K": [0.033, 0.33, 3.1, 22], "600 K": [0.022, 0.22, 2.1, 17], "900 K": [0.016, 0.16, 1.6, 14]}, "second": {"300 K": [0.009, 0.09, 0.89, 8.2], "600 K": [0.0078, 0.078, 0.78, 7.1], "900 K": [0.0068, 0.068, 0.67, 6.3]}, "third": {"300 K": [0.0049, 0.048, 0.47, 4.6], "600 K": [0.0045, 0.045, 0.45, 4.4], "900 K": [0.0044, 0.044, 0.44, 4.3]}}, "fermi_level_below_the_valence_band_top_eV": {"300 K": [-0.12, -0.06, 0.01, 0.1], "600 K": [-0.31, -0.19, -0.07, 0.07], "900 K": [-0.53, -0.35, -0.17, 0.03]}, "conductivity_mass_in_electron_masses": {"300 K": [1.8, 1.8, 1.9, 2.4], "600 K": [2.5, 2.5, 2.5, 2.9], "900 K": [3.1, 3.1, 3.1, 3.5]}, "seebeck_mass_in_electron_masses": {"300 K": [3.1, 3.1, 3.2, 3.4], "600 K": [3.3, 3.3, 3.3, 3.2], "900 K": [3.1, 3.1, 3.1, 3.0]}, "highest_power_factor_over_relaxation_time_1e10_W_per_m_K2_s": {"300 K": 12, "600 K": 24, "900 K": 30}, "doping_at_that_power_factor_per_cm3": {"300 K": 4e+20, "600 K": 8e+20, "900 K": 1e+21}, "seebeck_coefficient_at_that_power_factor_microvolt_per_K": {"300 K": 151, "600 K": 173, "900 K": 193}, "gap_of_these_bands_eV": 4.02}, "ground_state": {"method": "r²SCAN", "program": "dft", "energy_above_hull_meV_per_atom": 27, "magnetic_order": "none"}, "notes_on_the_results": {"notes": ["The bands are r²SCAN's, corrected by a fit to HSE06's own levels at 38 k-points. Near the edges the fit misses a point that is left out of it by about 1 meV, on average.", "The bands have a gap of 4.02 eV, against a gap of 3.69 eV in r²SCAN with spin–orbit coupling.", "Within 0.3 eV of their top, the valence bands have maxima at Γ (one valley), at Γ (one valley, 0.07 eV lower), at a point near k = (0.35, 0.98, −0.32) (2 valleys, 0.26 eV lower) and at Γ (one valley, 0.29 eV lower). Here k is in the reciprocal axes of the conventional cell. Valleys with a barrier of under 15 meV between them count as one.", "The highest power factor is sought among the dopings of 10¹⁷ to 10²¹ per cm³ that give the coefficient the carriers' own sign, and leave the Fermi level within 0.5 eV of the gap. At 900 K it is still rising at one of those limits."]}, "run_times": {"this_property": ["r²SCAN+SOC single point with band energies, 5 runs (12 atoms, 36 k-points): from 13 s (bands at 8 k-points) to 59 s (bands at 122 k-points) on 16 vCPUs, summing to 2.4 min.", "Gaussian-process model of a hybrid's correction to the bands, 3 runs: 2 to 3 s each on 4 vCPUs (AMD EPYC), summing to 7 s.", "HSE06+SOC single point with band energies, 2 runs (12 atoms, 18 k-points, light settings): 2.3 min (bands at 12 k-points) and 3.2 min (bands at 18 k-points) on 16 vCPUs (AMD EPYC).", "BoltzTraP2, band interpolation and Boltzmann transport (12 atoms, 22 bands, 186 irreducible k-points): 10 s on 4 vCPUs (AMD EPYC).", "BoltzTraP2, band interpolation and search for valleys (12 atoms, 22 bands, 186 irreducible k-points): 4 s on 4 vCPUs (AMD EPYC).", "Together these used 2.1 vCPU-hours."]}}